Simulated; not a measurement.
{"formula": "PbS", "space_group": "Fm-3m", "property": "self-trapping of a carrier as a small polaron", "of": {"carrier": "electron"}, "method": {"name": "r²SCAN+rVV10 supercell at one k-point, searched from several distortions in PBEsol, with the carrier's self-interaction avoided by taking its energy from an orbital of the distorted, neutral cell and its forces from a run with a twentieth of it", "program": "VASP 6.6.1, with our DFT code for the permittivities", "known_error": "In 34 cases in oxides and halides, of which only three were free holes, it agreed with measurement on whether a carrier traps itself."}, "notes": ["A starting distortion around a single atom was calculated for Pb, and for no other element.", "The values leave out spin–orbit coupling.", "The remaining notes are on the crystal's structure and ground state.", "The ground state's two gaps alone don't show whether spin–orbit coupling has inverted the bands.", "Without spin–orbit coupling, the gap in r²SCAN+rVV10 of a compound of Pb, Bi or Po can be far wider than the real one, as it is in PbTe and Bi₂Te₃.", "With spin–orbit coupling a gap in r²SCAN+rVV10 is usually too narrow, unless the bands are inverted, so it needn't be nearer the real one than the gap without."], "values": {"trapping_energy_eV": 0.0}, "structure": {"cell": {"a": 5.941}, "sites": [["Pb", "4a", 0, 0, 0], ["S", "4b", 0.5, 0.5, 0.5]], "relaxed_in": "r²SCAN+rVV10", "starting_structure": "a measured one from the Crystallography Open Database"}, "ground_state": {"method": "r²SCAN+rVV10", "program": "our DFT code", "energy_above_hull_meV_per_atom": 0, "magnetic_order": "none"}, "notes_on_the_results": {"notes": ["The supercell has 54 atoms, and its images lie 12.6 Å apart. In that cell, at one mean-value k-point, away from Γ, VASP relaxed two starting distortions with PBEsol, in which none bound the electron, and then the likeliest of them with r²SCAN+rVV10. In r²SCAN+rVV10, at that k-point, the undistorted cell's lowest empty orbital is 68% on Pb and 32% on S, counting only what lies within spheres about the atoms, which would miss much of it if it is s-like.", "No self-trapped electron was found. From the likeliest starting structure it spread too far to count as localised in both functionals, even when the forces that it exerts on the atoms were artificially increased. So the trapping energy is given as 0. A large polaron, wider than the cell, isn't ruled out."]}, "run_times": {"this_property": ["Our DFT code, r²SCAN single point, 2 runs (2 atoms): 3 s (6×6×6 k-mesh) and 3 s (9×9×9 k-mesh) on 4 vCPUs.", "Our DFT code, r²SCAN single point with band energies, 2 runs (2 atoms, 432 k-points): 2 s (bands at 12 k-points) and 4 s (bands at 97 k-points) on 4 vCPUs (AMD EPYC 9R45).", "Our DFT code, r²SCAN DFPT Γ-point phonons, permittivity and Born charges with their ground state (2 atoms, 9×9×9 k-mesh, 9×9×9 k-mesh for the density and further k-points of its own for the field's response): 24 s on 4 vCPUs (AMD EPYC).", "Our DFT code, r²SCAN DFPT Γ-point phonons with their ground state (2 atoms, 14×14×14 k-mesh): 8 s on 16 vCPUs (AMD EPYC)."]}}